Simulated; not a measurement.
{"formula": "Yb(IO3)3", "space_group": "P2_1/c", "property": "refractive index and optical absorption", "method": {"name": "r²SCAN by independent particles, moved to HSE06's gap, without excitons, local fields, phonons or spin–orbit coupling", "program": "dft", "known_error": "We have no test on compounds of ytterbium, and in our tests on 54 other crystals with direct gaps over 1.2 eV, it missed the refractive index measured below the gap by 3% on average."}, "notes": ["Spin–orbit coupling, which is left out, splits a partly filled f shell, and may change the gap and this spectrum markedly.", "The onsets share the error of HSE06's gap. We have no test on such magnets, and in our tests on 44 magnetic insulators of 3d metals HSE06 missed the measured gap by 0.7 eV on average.", "The remaining notes are on the crystal's structure and ground state.", "r²SCAN binds trivalent Yb too weakly, by about 0.6 eV for each Yb atom beyond its usual error, and divalent YbCl₂ by 0.4, in our tests against measurement. It also puts Yb's filled 4f levels too high, which narrows the gap of a compound of divalent Yb or closes it.", "Beside the open 4f shell of trivalent Ce, Eu or Yb, the gap in r²SCAN usually opens at the 4f levels, and was 4 to 8 times too narrow in our tests on five oxides.", "With spin–orbit coupling a gap in r²SCAN is usually too narrow, so it needn't be nearer the real one than the gap without.", "r²SCAN can choose the wrong magnetic order, or give one to a crystal that really has none."], "caution": "Some of these results are doubtful; see the notes after them.", "values": {"refractive_index_at_long_wavelengths": 1.85, "electronic_permittivity": 3.41, "refractive_index_at_589_nm": 1.87, "refractive_index_at_589_nm_by_polarisation": {"along b": 1.84, "at 11° from c": 1.86, "at 36° from a": 1.92}, "birefringence_at_long_wavelengths": 0.08, "birefringence_at_589_nm": 0.085, "abbe_number": 50, "onset_of_direct_absorption_at_1_per_μm_eV": 4.4, "onset_above_band_gap_eV": 0.05, "onset_of_direct_absorption_at_10_per_μm_eV": 7.74, "direct_absorption_at_589_nm_per_μm": 0, "efficiency_of_an_ideal_solar_cell_0.5_μm_thick_by_direct_absorption_percent": 0.0}, "structure": {"cell": {"a": 8.692, "b": 6.16, "c": 16.409, "beta": 114.77}, "sites": [["Yb", "4e", 0.1509, 0.2337, 0.1103], ["I", "4e", 0.0729, 0.2088, 0.3573], ["I", "4e", 0.3487, 0.6534, 0.5175], ["I", "4e", 0.414, 0.5862, 0.801], ["O", "4e", 0.0671, 0.0247, 0.6866], ["O", "4e", 0.1206, 0.1587, 0.4731], ["O", "4e", 0.0928, 0.5836, 0.6705], ["O", "4e", 0.1204, 0.6724, 0.4753], ["O", "4e", 0.3396, 0.5743, 0.8888], ["O", "4e", 0.3465, 0.1857, 0.258], ["O", "4e", 0.346, 0.0498, 0.9354], ["O", "4e", 0.3643, 0.0123, 0.6359], ["O", "4e", 0.3683, 0.0255, 0.1102]], "relaxed_in": "r²SCAN", "starting_structure": "a calculated one from the Materials Project"}, "ground_state": {"method": "r²SCAN", "program": "dft", "energy_above_hull_meV_per_atom": 0, "magnetic_order": "antiferromagnetic", "kind_of_order_is_decided_in_this_method": false}, "notes_on_the_results": {"notes": ["The shift to HSE06's gap, of 3.47 eV, is probably set by d or f levels. It would then be false for the other transitions, and this spectrum far from the real one.", "Every transition is moved up by 3.47 eV, which makes the least direct gap 4.37 eV, as in HSE06. That is also its band gap, to within 0.02 eV.", "The transition across r²SCAN's least direct gap, at Γ, is forbidden or nearly so: its Kane energy 2|p|²/m is under 0.01 eV. No transition at that point up to 3.0 eV higher has a mean Kane energy of 1 eV.", "The polarisations' onsets lie close together: their spread, from where one reaches 1 per μm to where all do, is 0.05 eV.", "Up to 11 eV, the mean ε₂, smoothed by 0.1 eV, has peaks of 0.37 at 5.0 eV and 5.6 at 8.7 eV.", "The shift exceeds the gap that it corrects, so the strength of the absorption near the edge is uncertain. Where that absorption is strong, the index is uncertain too, even at long wavelengths. In a magnet one shift for all transitions is crude, and those within an ion's own shell, which colour many such crystals, are missing. Local fields would lower the index and the absorption most for light polarised perpendicular to its layers. In our tests on four layered semiconductors, that index less the one within the layers was 0.2 to 0.6 too high, so a large birefringence may be half the real one, and a small one many times too small or of the wrong sign. If p, d or f levels of I form a band edge, spin–orbit coupling mixes them, which can brighten a weak or forbidden transition, though not one that parity forbids. r²SCAN misplaces the f levels of Yb, so the transitions from or to them are unreliable.", "The remaining notes are on the crystal's structure and ground state.", "The magnetic order is undecided, since the lowest states are too close to rank with confidence.", "The gap depends on the order: in r²SCAN and on the same k-points, another state, with a net moment of 0.5 μB per formula unit, has a gap that is 0.05 eV narrower.", "The ground state's band edges weren't searched for again with spin–orbit coupling, so its gap with that may be too wide."]}, "run_times": {"this_property": ["HSE06 single point with band energies (52 atoms, 8 k-points, bands at 4 k-points, spin-polarised): 65 min on 32 vCPUs (Intel Xeon).", "r²SCAN single point with independent-particle optics (52 atoms, 48 k-points, 185 empty bands, k·p interpolation between the k-points, spin-polarised): 66 min on 16 vCPUs (AMD EPYC).", "r²SCAN single point with independent-particle optics (52 atoms, 48 k-points, 1 k-point for the optics, 88 empty bands, spin-polarised): 12 min on 32 vCPUs (Intel Xeon).", "Together these used 58 vCPU-hours."]}}